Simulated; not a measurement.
{"property": "core-level binding energies and their shifts (XPS)", "surface": "bare W(110)", "species": "SiMe2(NMe2)2 (bis(dimethylamino)dimethylsilane), adsorbed whole. 2 of its N are each bonded to 1 W of the surface.", "structure_from": "r²SCAN+rVV10 in our DFT code relaxed it, after a search with a learned potential. It's the lowest structure found in which the adsorbate stays whole, but the search also met a lower product of a reaction. In that functional it lies at -1.94 eV from the clean slab and the free adsorbate.", "series": ["Core levels after adsorption of SiMe2(NMe2)2 on the close-packed faces of bare metals, changing the metal", "Core levels after adsorption of SiMe2(NMe2)2 on the metals, nitrides and oxides that meet in selective deposition, changing the surface"], "slab": "The slab was cut from the bulk crystal, with 4 atomic layers. The lowest 2 are held at the bulk's places. Here its cell has 64 W, Si, 6 C, 18 H and 2 N in all, on 1.13 nm², which makes 0.88 of the added species per nm².", "definition": "A binding energy is the energy that takes one electron out of that atom's core shell, with the other electrons relaxed and the nuclei held, as in the main line of an X-ray photoelectron spectrum (XPS). It counts from the Fermi level. For a shift from a gas, the clean face's work function is added. A shift is this line less the other, so that a positive one is a higher binding energy. Its initial-state part is the change in the depth of the shell's Kohn–Sham level without a hole, and its final-state part is the rest, which is negative where the hole is better screened. Satellites, multiplets and vibrations are left out.", "method": "Plane-wave PAW DFT in VASP 6.6.1, in r²SCAN, RPBE and PBEsol, all on that one structure, with a cutoff of 450 eV, real-space projectors, Gaussian smearing of 0.15 eV, a Γ-centred 3×3 mesh, and the Coulomb kernel cut off across the vacuum. The PAW files are W_sv_GW, Si_GW, C, H and N_GW. Each energy is the difference of two self-consistent total energies, with and without the hole (ΔSCF). The hole is spherical and has no spin, and the rest of the core is frozen. The runs have no spin. The electron goes to the Fermi level. Our own classical correction, for a charge and its mirror image with the calculated dipole, takes out the repulsion of the hole's periodic images. Charges are Bader's, from critic2, and count the hole's own. They're only a rough guide to a shift, since a hole makes its atom's basin swell, and the border between two atoms of one element moves easily. So a species' gain of Bader electrons overstates what the hole draws from the slab, most of all where its atom is bonded to the surface. A bond here is a distance within about 0.4 Å of the sum of two covalent radii.", "scale": "The calculation gives only differences, so each functional is made to match one measured line of each element, which no shift depends on: Si 2p3/2 at 107.1 eV in SiH4 gas (our estimate from the 107.3 eV that Ozaki et al., 2016 give for Si 2p, which we take for the doublet's centre); N 1s at 405.52 eV in NH3 gas (as given by Jana and Herbert, 2023); C 1s at 290.84 eV in CH4 gas (as given by Wang and Chong, 2025); W 4f7/2 at 31.4 eV from the Fermi level in tungsten (as given by the X-Ray Data Booklet).", "known_errors": "Our lab check was on faces of metals, clean and with atoms or small molecules. r²SCAN missed 19 measured shifts of the substrate's own top atoms by 0.07 eV on average, or 20% of their mean size (RPBE by 0.06 eV and PBEsol by 0.06 eV), and by 0.1 at most, and had the right sign in 15 of the 15 of 0.2 eV or more. It missed 34 binding energies by 0.20 eV on average, or 0.05% (RPBE by 0.26 eV and PBEsol by 0.27 eV), and by 0.7 at most. In a change of those from one species or surface to another it missed by 0.29 eV, or 23% of the changes' mean size. That met our own marks. It had no case like this one, with such a species on this sort of substrate, so these values' errors may be larger. On the molecules by which we chose the PAW files, r²SCAN's shifts differed on average from those of all-electron PySCF, whose whole core relaxes, by 0.18 eV for Si (7%; 6 molecules; 0.11 eV in the final-state part alone), 0.04 eV for N (1%; 8 molecules; 0.02 eV in the final-state part alone), 0.05 eV for C (1%; 10 molecules; 0.03 eV in the final-state part alone) and 0.07 eV for W (1%; 4 molecules; 0.03 eV in the final-state part alone). In tests on Al, Cu or Ru, a line moved by 0.02 eV on average and 0.07 at most with the holes twice as far apart, at the same coverage (6 holes, in PBEsol); by 0.01 eV on average and 0.02 at most with a finer k-mesh (6 holes, in PBEsol); by 0.04 eV on average and 0.14 at most with a cutoff of 600 eV and exact projectors (6 holes, in r²SCAN). At the top of a tall species the holes' distance moved one by 0.11 eV. No thicker slab of a metal was tested. No shift of a surface species from a free molecule was checked against measurements, and such a one also has the error of the face's vacuum level. The lines are for this coverage, and include the field of the species in the other cells. In three PBEsol tests outside metals, a quarter of the coverage moved a line by 0.14 to 0.37 eV, or 14 to 27% of the species' change to the vacuum level. A line also depends on its structure: bonds 0.02 Å shorter moved one molecule's Hf 4f by 0.22 eV.", "substrate": {"about": "Its own lines are of a hole in a supercell of 64 atoms of the bulk crystal, at the slab's calculated lattice. The scales' crystals have lattices of their own, so even a pure metal's line can differ a little from the one that sets its scale.", "binding_energy_eV": {"W 4f7/2": {"r²SCAN": 31.39, "RPBE": 31.39, "PBEsol": 31.39}}, "clean_face's_work_function_eV": {"r²SCAN": 4.92, "RPBE": 4.68, "PBEsol": 4.92}, "work_function_with_the_species_in_r²SCAN_eV": 3.06}, "lines": [{"line": "Si 2p3/2", "atom": "Si1", "which_is": "Si in SiMe2(NMe2)2, bonded to 2 N and 2 C", "atoms_like_it_with_itself": 1, "bond_lengths_ang": {"N": [1.8, 1.81], "C": [1.86, 1.88]}, "height_over_the_clean_face's_outermost_heavy_atom_ang": 3.2, "doubt": "With a hole in every cell the work function is under 2 eV, so the species probably draws too many electrons. In one such test, putting the holes twice as far apart cut those by 30%, and the line by 0.11 eV.", "binding_energy_eV": {"r²SCAN": 102.06, "RPBE": 101.99, "PBEsol": 101.94}, "shifts": [{"from": "free SiMe2(NMe2)2's Si bonded to 2 N and 2 C", "eV": {"r²SCAN": 1.03, "RPBE": 0.82, "PBEsol": 0.95}, "initial-state_part_in_r²SCAN_eV": 3.0, "final-state_part_in_r²SCAN_eV": -1.97}], "in_r²SCAN": {"bader_charge_without_and_with_the_hole_e": [2.88, 2.23], "species'_gain_of_bader_electrons_with_the_hole": 0.52, "correction_for_the_hole's_images_already_included_eV": -0.05}}, {"line": "N 1s", "atom": "N2", "which_is": "N in SiMe2(NMe2)2, bonded to 2 C and Si, and to W of the surface", "atoms_like_it_with_itself": 2, "bond_lengths_ang": {"C": [1.49, 1.49], "Si": [1.81], "surface W": [2.39]}, "height_over_the_clean_face's_outermost_heavy_atom_ang": 2.5, "binding_energy_eV": {"r²SCAN": 399.87, "RPBE": 399.87, "PBEsol": 399.97}, "shifts": [{"from": "free SiMe2(NMe2)2's N bonded to 2 C and Si", "eV": {"r²SCAN": 1.13, "RPBE": 0.95, "PBEsol": 1.08}, "initial-state_part_in_r²SCAN_eV": 3.55, "final-state_part_in_r²SCAN_eV": -2.42}], "in_r²SCAN": {"bader_charge_without_and_with_the_hole_e": [-1.48, -1.33], "species'_gain_of_bader_electrons_with_the_hole": 0.45, "correction_for_the_hole's_images_already_included_eV": -0.03}}, {"line": "C 1s", "atom": "C3", "which_is": "C in SiMe2(NMe2)2, bonded to 3 H and N", "atoms_like_it_with_itself": 4, "bond_lengths_ang": {"H": [1.09, 1.09, 1.1], "N": [1.49]}, "height_over_the_clean_face's_outermost_heavy_atom_ang": 3.0, "binding_energy_eV": {"r²SCAN": 285.96, "RPBE": 285.89, "PBEsol": 285.85}, "shifts": [{"from": "free SiMe2(NMe2)2's C bonded to 3 H and N", "eV": {"r²SCAN": -0.17, "RPBE": -0.39, "PBEsol": -0.25}, "initial-state_part_in_r²SCAN_eV": 2.29, "final-state_part_in_r²SCAN_eV": -2.46}], "in_r²SCAN": {"bader_charge_without_and_with_the_hole_e": [0.28, -0.85], "species'_gain_of_bader_electrons_with_the_hole": 0.47, "range_of_the_like_atoms'_initial-state_shifts_from_this_one_eV": [-0.15, 0.04], "correction_for_the_hole's_images_already_included_eV": -0.03}}, {"line": "C 1s", "atom": "C4", "which_is": "C in SiMe2(NMe2)2, bonded to 3 H and Si", "atoms_like_it_with_itself": 2, "bond_lengths_ang": {"H": [1.09, 1.1, 1.1], "Si": [1.86]}, "height_over_the_clean_face's_outermost_heavy_atom_ang": 3.3, "binding_energy_eV": {"r²SCAN": 284.63, "RPBE": 284.63, "PBEsol": 284.61}, "shifts": [{"from": "free SiMe2(NMe2)2's C bonded to 3 H and Si", "eV": {"r²SCAN": -0.03, "RPBE": -0.24, "PBEsol": -0.11}, "initial-state_part_in_r²SCAN_eV": 2.24, "final-state_part_in_r²SCAN_eV": -2.27}], "in_r²SCAN": {"bader_charge_without_and_with_the_hole_e": [-0.76, -1.45], "species'_gain_of_bader_electrons_with_the_hole": 0.48, "correction_for_the_hole's_images_already_included_eV": -0.04}}, {"line": "W 4f7/2", "atom": "W5", "which_is": "surface W bonded to 10 W, and to N of the species", "atoms_like_it_with_itself": 2, "bond_lengths_ang": {"W": "2.75 to 3.20", "species N": [2.38]}, "height_over_the_clean_face's_outermost_heavy_atom_ang": 0.1, "binding_energy_eV": {"r²SCAN": 31.26, "RPBE": 31.27, "PBEsol": 31.28}, "shifts": [{"from": "the substrate's own line", "eV": {"r²SCAN": -0.13, "RPBE": -0.12, "PBEsol": -0.11}, "initial-state_part_in_r²SCAN_eV": 0.06, "final-state_part_in_r²SCAN_eV": -0.19}], "in_r²SCAN": {"bader_charge_without_and_with_the_hole_e": [0.18, -0.4], "range_of_the_like_atoms'_initial-state_shifts_from_this_one_eV": [0.0, 0.06], "correction_for_the_hole's_images_already_included_eV": 0.0}}], "agreement_of_the_functionals": {"shifts_whose_sign_they_agree_on": 4, "shifts_whose_sign_they_disagree_on": 0, "other_shifts_within_0.1_eV_of_zero_in_one_or_more": 1, "their_mean_span": "0.17 eV, or 34% of the shifts' mean size"}, "clean_face's_top_atoms'_binding_energies_in_r²SCAN_eV": ["W bonded to 10 W, 0.0 Å deep: 31.16", "W bonded to 14 W, 2.2 Å deep: 31.40"], "structure": {"about": "In Å, with z along the outward normal. The atoms with lines are numbered, and the rest of the species and the slab's nearest atoms follow.", "cell_ang": [[10.951, 0.0, 0.0], [-3.65, 10.325, 0.0], [0.0, 0.0, 23.0]], "atoms": ["Si1 0.00 0.00 0.00", "N2 1.59 0.55 -0.68", "C3 2.62 -0.42 -0.20", "C4 -0.23 -1.84 0.04", "W5 -1.24 0.60 -3.10", "H 0.70 -2.37 0.25", "H -0.92 -2.07 0.86", "H -0.68 -2.32 -0.85", "C 0.01 0.52 1.81", "H -0.92 0.18 2.29", "H 0.11 1.59 1.98", "H 0.83 0.02 2.34", "C -2.66 0.11 -0.23", "N -1.44 0.80 -0.74", "C -1.58 2.21 -0.31", "H -3.54 0.61 -0.65", "H -2.68 -0.93 -0.53", "H -2.73 0.19 0.86", "H -2.46 2.65 -0.81", "H -0.70 2.80 -0.58", "H -1.76 2.28 0.77", "C 2.01 1.86 -0.11", "H 2.46 -1.41 -0.63", "H 2.60 -0.50 0.90", "H 3.60 -0.07 -0.51", "H 1.30 2.65 -0.37", "H 2.97 2.13 -0.55", "H 2.12 1.80 0.98", "W 1.50 0.61 -3.07", "W -0.34 -2.00 -3.22", "W -2.15 3.20 -3.23", "W -4.00 0.59 -3.25", "W 2.42 -2.00 -3.24", "W -0.31 1.87 -5.36", "W -2.15 -0.69 -5.38", "W -6.70 0.61 -3.25", "W 3.34 3.19 -3.23", "W -3.08 -2.00 -3.25", "W 0.61 3.21 -3.26", "W 0.57 -0.68 -5.36", "W -3.05 1.88 -5.38", "W 6.06 3.18 -3.21", "W -3.06 5.76 -3.22", "W 5.15 5.75 -3.21"]}, "run_times": ["the ground state of a slab in VASP, in PBEsol and then RPBE and then r²SCAN (91 atoms): 5,559 s on 16 vCPUs (AMD EPYC).", "a core hole of a slab in VASP, in PBEsol and then RPBE and then r²SCAN, 5 runs (91 atoms): 4,265 to 8,780 s each on 16 vCPUs (AMD EPYC, Intel Xeon)."]}